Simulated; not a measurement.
{"formula": "Ca2Al2Hf2O9", "space_group": "Pbcn", "property": "point defect", "of": {"defect": "Al on Hf's site"}, "method": {"name": "r²SCAN supercell at one k-point, searched from several starting structures in PBEsol, relaxed in VASP, given its energies by single points in our DFT code, corrected for its size, and set against HSE06's band edges", "program": "VASP 6.6.1 for the supercells' structures, with our DFT code for their energies, our DFT code for the band edges and the permittivity, and pydefect 0.10.1 for the correction", "known_error": "This sort of defect wasn't checked systematically, but donors' levels deeper than 0.1 eV were 0.4 eV from measured ones on average, and anion vacancies' 0.6 eV, and localised holes were up to 0.8 eV too deep; formation energies were 0.5 eV off for Schottky and Frenkel pairs, nearly all in halides, and a like calculation of neutral oxygen vacancies was 0.8 eV off. All those tests but the oxygen vacancies' had VASP's energies for the supercells, and not our DFT code's. The cells weren't relaxed again in our DFT code, which would usually change the energies only slightly. A capture's relaxation and emission peak are more sensitive to that."}, "notes": ["Charges from +3 to −1 were calculated, in a supercell of 120 atoms whose images lie 10.6 Å apart. There, at one mean-value k-point, away from Γ, VASP relaxed 17 defect structures with PBEsol, and then, with r²SCAN, the best at each charge that the defect held. A relaxation stops, often at its first step in the second functional, once it is predicted to gain under 4 meV more in the first or 8 meV in the second, and that gain is counted. One that runs out of steps may have up to 50 meV left. The size correction (after Kumagai and Oba) uses a static permittivity of 10.1 to 13.8 by axis.", "The remaining notes are on the crystal's structure and ground state.", "The gap in r²SCAN is typically 20 to 30% too narrow, by our tests."], "caution": "Some of these results are doubtful; see the notes after them.", "values": {"host_band_gap_eV": 6.84, "stable_charges": null, "transition_levels": [{"charges": "+2/+1", "above_valence_band_eV": null, "below_conduction_band_eV": null}, {"charges": "+1/0", "above_valence_band_eV": null, "below_conduction_band_eV": null}, {"charges": "0/-1", "above_valence_band_eV": 1.74, "below_conduction_band_eV": 5.11, "kind": "hole localised at the defect"}], "formation_energy_with_fermi_level_at_valence_band_top_eV": {"+2": null, "+1": null, "0": 1.83, "-1": 3.56}, "formation_energy_with_fermi_level_in_mid_gap_eV": 0.14, "growth_for_these_energies": {"favours_the_defect": "most", "chemical_potentials_from_elements_at_0_K_eV": {"Al": -6.62, "Hf": -9.41}, "in_equilibrium_with": ["O₂ gas at 1000 K and 1 bar", "solid CaAl₂O₄ from the Materials Project"]}, "opposite_growth": {"chemical_potentials_from_elements_at_0_K_eV": {"Al": -0.38, "Hf": -0.77}, "in_equilibrium_with": ["solid CaHfO₃ from the Materials Project", "solid HfAl₂ from the Materials Project", "solid HfO₂ from the Materials Project"], "adds_to_formation_energy_eV": 2.4}, "unpaired_electrons": {"+2": null, "+1": 0, "0": 1, "-1": 0}, "capture_of_a_carrier": {"charge_before": 0, "captures": "electron", "zero_phonon_line_eV": 5.11, "relaxation_energy_eV": 1.27, "mean_phonon_energy_meV": 69, "huang_rhys_factor": 18.6, "classical_barrier_to_nonradiative_capture_eV": 2.88, "emission_peak_if_radiative_eV": 3.83, "emission_width_at_300_K_eV": 0.75}}, "structure": {"cell": {"a": 9.074, "b": 5.53, "c": 14.904}, "sites": [["Ca", "8d", 0.0643, 0.1392, 0.1442], ["Al", "8d", 0.1586, 0.3073, 0.528], ["Hf", "8d", 0.1537, 0.3587, 0.8326], ["O", "4c", 0, 0.4816, 0.25], ["O", "8d", 0.0125, 0.2318, 0.9266], ["O", "8d", 0.1636, 0.3108, 0.4095], ["O", "8d", 0.1645, 0.0309, 0.7724], ["O", "8d", 0.2279, 0.4227, 0.0723]], "relaxed_in": "r²SCAN", "starting_structure": "a guess, made by putting other elements into another crystal's structure, and relaxing or resizing it with learned potentials"}, "ground_state": {"method": "r²SCAN", "program": "our DFT code", "energy_above_hull_meV_per_atom": 0, "magnetic_order": "none"}, "notes_on_the_results": {"notes": ["Aligned by the mean electrostatic potential, HSE06's valence-band top lies 0.75 eV below r²SCAN's, and its conduction-band bottom 0.37 eV above r²SCAN's, whose gap is 5.72 eV with the supercell's settings. These values leave out spin–orbit coupling, which hardly changes the ground state's gap. Unless it is said below, a deep level stays put while those edges move, so its depth changes by that edge's shift.", "The formation energies and levels are from single points in our DFT code with r²SCAN, at the same k-point, on the structures that VASP relaxed: the perfect cell's and the defect's at charges of +3, +2, +1, 0 and −1, and also as the trapped hole distorts it. The elements' energies are our DFT code's too, as the chemical potentials are. The structures, the spins, the orbitals that decide which states count and the relaxation that follows a capture are VASP's. So are r²SCAN's own gap and band edges above, and the energy by which the perfect crystal traps a carrier, which therefore compares only roughly with the energies here.", "At the level (0/−1) the hole is localised on a single O (one with 2 Al and 1 Ca neighbours). Its energy is taken from the orbital that it empties, in the distorted cell with that orbital filled, since r²SCAN would spread it out, and moves with the valence-band top from r²SCAN to HSE06.", "At a charge of −1, it has 6 O at 1.88 to 2.19 Å, where Hf had 6 O at 2.02 to 2.22 Å. At a charge of +2, with one unpaired electron and 74% of the atoms' spin on two O, it has 4 O at 1.75 to 1.82 Å, where Hf had 6 O at 2.02 to 2.22 Å (of which 2 O are now 2.29 to 2.74 Å away), and lies 0.6 Å off the site, and one O atom has moved 1.5 Å off its site, and two O have formed a bond of 1.43 Å. At a charge of 0 the defect has the localised hole. 80% of its orbital is on one O, with 8% on another O nearby. The first O's 2 bonds to Al, of 1.74 to 1.88 Å, lengthen by 0.10 Å, and its bond to Ca, of 2.36 Å, lengthens by 0.16 Å.", "At a charge of 0 the defect can capture an electron from the conduction-band bottom, which frees 5.11 eV. The atoms then move, by 2.1 amu^½ Å in mass-weighted distance, and give 1.27 eV to phonons, so the emission peaks at 3.83 eV. Of that relaxation, 0.34 eV is the correction for the cell's size, mostly for the ions' polarisation beyond it. The motion and its forces are only those within the cell. By the forces that set off that motion, the phonons' mean energy is 69 meV, and so the Huang–Rhys factor is 19. That makes the band 0.70 eV wide at half its height in the cold, and 0.75 eV at 300 K. The two states' parabolas cross 2.9 eV up, which is the classical barrier to capture without light. Any error in HSE06's gap passes into these energies. Stiff modes rule the phonons' mean energy, so the Huang–Rhys factor is a lower bound. The electron is taken from its band's edge, though by this method it first traps itself in this crystal, by 0.68 eV, which would lower the zero-phonon line by as much. In our tests in GaN, this method's emission peaks were 0.15 to 0.9 eV too low.", "The closed shell at a charge of +1 came out unstable beside a stable open one, from whose structure it wasn't started. So a lower form or spin of it may have been missed, and its energy and levels aren't settled. By this method a hole also traps itself in the perfect crystal, by 0.85 eV, so no more than the rest of its depth binds it to the defect.", "These numbers aren't settled, and are only for information. With the Fermi level at the valence-band top, the formation energy came out at 1.34 eV at a charge of +1.", "O₂ is taken as no richer than at 1000 K and 1 bar, and all else is at 0 K. With the Fermi level less than 3.28 eV below the conduction-band bottom its energy is below zero, so it would form until it had pushed the Fermi level back.", "Its structure at a charge of +1 isn't described here, and may differ by bonds that are broken or made. Only the nearest neighbours are listed, so longer bonds may be left out. HSE06 often makes so wide a gap too narrow, by a few tenths of an eV or, in the widest, by over 2 eV, so levels may lie further from one edge or both than is given, and one just inside the true gap may be missed. The edges' error also passes into the formation energies of charged states, and of those with a shallow or localised carrier.", "With two or more holes, this defect may have a lower structure than the search found, since two O atoms can then bond, and not every pair was tried. So the values that this is likeliest to change aren't given, and the others are for the structures that were found."]}, "run_times": {"this_property": ["Our DFT code, HSE06 single point with band energies (60 atoms, 8 k-points, bands at 2 k-points): 2.5 min on 32 vCPUs (AMD EPYC).", "Our DFT code, r²SCAN single point with band energies (60 atoms, 30 k-points, bands at 4 k-points): 24 s on 16 vCPUs (Intel Xeon).", "Our DFT code, r²SCAN DFPT Γ-point phonons, permittivity and Born charges with their ground state (60 atoms, 12 k-points, further k-points of its own for the field's response): 6.5 min on 16 vCPUs (Intel Xeon).", "pydefect, finite-size charge corrections, 28 runs: 2 to 4 s each on 4 vCPUs, summing to 74 s.", "Our DFT code, r²SCAN single point, 7 runs (120 atoms, 1 k-point): from 43 s to 2.1 min (charged cell) on 4 vCPUs (Intel Xeon), summing to 11 min.", "Our DFT code, r²SCAN single point with band energies (60 atoms, 30 k-points, bands at 12 k-points): 1.9 min on 4 vCPUs (Intel Xeon).", "Its runs, timed or not, include those on the perfect crystal, and any on an element, but not those behind its hull of competing phases."]}}